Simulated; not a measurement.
{"formula": "CaBr2·6H2O", "space_group": "P321", "property": "band gap", "method": {"name": "HSE06, without phonons or spin–orbit coupling, but for the values that name the coupling", "program": "dft"}, "values": {"band_gap_eV": 5.37, "gap_type": "direct", "valence_top_at": "Γ", "conduction_bottom_at": "Γ", "least_direct_gap_eV": 5.37, "band_gap_with_spin_orbit_eV": 5.33}, "structure": {"cell": {"a": 8.053, "c": 3.903}, "sites": [["Ca", "1a", 0, 0, 0], ["O", "3e", 0.3015, 0, 0], ["O", "3f", 0.7952, 0, 0.5], ["H", "6g", 0.0968, 0.4229, 0.0984], ["H", "6g", 0.1097, 0.7759, 0.5286], ["Br", "2d", "1/3", "2/3", 0.4447]], "relaxed_in": "r²SCAN+rVV10", "starting_structure": "a measured one from the Crystallography Open Database"}, "ground_state": {"method": "r²SCAN+rVV10", "program": "dft", "energy_above_hull_meV_per_atom": 0, "band_gap_eV": 4.54, "magnetic_order": "none"}, "notes_on_the_results": {"notes": ["The gap with spin–orbit coupling is HSE06's, less the 0.04 eV that the coupling takes from the gap in r²SCAN on this structure.", "The remaining notes are on the crystal's structure and ground state.", "Its volume ends 5% smaller than in the measured structure from which it began. The calculation leaves out thermal and zero-point expansion."], "on_the_method": {"known_error": "In our tests on crystals other than halides to which it gave 4 to 6 eV, HSE06 missed 14 measured band gaps by 0.4 eV on average, nearly always too narrow, and 28 edges of absorption by as much, either way."}}, "run_times": {"this_property": ["HSE06 single point with band energies (21 atoms, 36 k-points, bands at 1 k-point): 22 s on 16 vCPUs (AMD EPYC).", "r²SCAN single point, 2 runs (21 atoms): 8 s (45 k-points) and 10 s (250 k-points) on 4 vCPUs (AMD EPYC).", "r²SCAN single point with band energies (21 atoms, 45 k-points, bands at 71 k-points): 7 s on 16 vCPUs (AMD EPYC).", "r²SCAN single point with band energies (21 atoms, 45 k-points, bands at 4 k-points): 9 s on 4 vCPUs (AMD EPYC).", "r²SCAN+SOC single point with band energies (21 atoms, 45 k-points, with a search for the band edges over many further k-points): 21 s on 16 vCPUs (AMD EPYC).", "Together these used 15 vCPU-minutes.", "Of these, the runs added for a study of the band edges with spin–orbit coupling (methods run: r²SCAN, r²SCAN+SOC) used 9.3 vCPU-minutes.", "A calculation may also rest on runs that weren't added for it."]}}